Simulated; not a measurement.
{"formula": "Rb8IBr4Cl3", "space_group": "R-3m", "property": "band gap", "method": {"name": "HSE06, without phonons or spin–orbit coupling, but for the values that name the coupling", "program": "dft"}, "notes": ["Whether the gap is direct is left open, since the calculated cell is nearly 4 copies of a smaller one, whose bands it folds together.", "The change that spin–orbit coupling makes to the gap is from HSE06 made self-consistent with it."], "values": {"band_gap_eV": 5.32, "gap_type": null, "least_direct_gap_eV": null, "band_gap_with_spin_orbit_eV": 5.08}, "structure": {"cell": {"a": 9.623, "c": 23.568}, "sites": [["Rb", "6c", 0, 0, 0.2538], ["Rb", "18h", 0.1599, 0.8401, 0.5842], ["I", "3a", 0, 0, 0], ["Br", "3b", 0, 0, 0.5], ["Br", "9d", 0.5, 0, 0.5], ["Cl", "9e", 0.5, 0, 0]], "relaxed_in": "r²SCAN+rVV10", "starting_structure": "a calculated one from the Alexandria database"}, "ground_state": {"method": "r²SCAN+rVV10", "program": "dft", "energy_above_hull_meV_per_atom": 18, "band_gap_eV": 4.7, "band_gap_with_spin_orbit_eV": 4.49, "magnetic_order": "none"}, "notes_on_the_results": {"on_the_method": {"known_error": "In our tests on ten ionic halides to which it gave 4 to 6 eV, HSE06 was 1.1 to 2.6 eV narrower than the measured band gap."}}, "run_times": {"this_property": ["HSE06 single point, 2 runs (16 atoms): 9 s (9 k-points) and 12 s (2×2×2 k-mesh) on 16 vCPUs (Intel Xeon).", "HSE06+SOC single point (16 atoms, 9 k-points): 80 s on 16 vCPUs (Intel Xeon).", "Together these used 27 vCPU-minutes."]}}